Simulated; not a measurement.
{"formula": "LaCoAg", "space_group": "C2/m", "property": "relaxed structure and formation energy", "method": {"name": "r²SCAN", "program": "dft", "known_error": "On magnetic metals in our tests, it missed measured formation enthalpies by 0.08 eV per atom and volumes by 2% on average. Its competing phases and elements may have used any of our builds. Put on one zero, their energies agreed within 0.13 meV per atom in nine of ten, but about one magnetic run in fifty ended in another state."}, "notes": ["A learned potential took the relaxation's first steps, and DFT finished it. No distortion of lower symmetry was looked for, except any that an order of spins or orbitals brings, so the crystal may be unstable against one.", "The hull is built from a list of measured and predicted phases of these elements, in the same method. Most of those were relaxed by a learned potential and then loosely by DFT, which in a few left the potential's cell as it was.", "In our tests the cohesive energies of 22 transition metals missed by 0.4 eV per atom on average, and a compound carries its elements' errors in proportion.", "The states at the Fermi level are averaged over about 0.1 eV.", "The formation energy is relative to double hcp La, ferromagnetic fcc Co (lower in r²SCAN than its usual form) and fcc Ag.", "Our list of phases has no other structure of this formula, so none was compared.", "r²SCAN puts the magnetic metals Cr, Fe and Co too low in energy beside many of their compounds, so one that has been made can seem unstable, most of all where that element is among its competing phases. In our tests, the formation energies of CoSb, Co₂P, Zr₂Co, HfCo₂, FeGe, FeSi and Cr₃Si lay about 0.1 to 0.2 eV per atom above measured ones, but those of Pt's alloys with Cr or Fe (CrPt₃, FePt, FePt₃ and Fe₃Pt) lay about as far below.", "r²SCAN can give a metal moments that are too large, or that the real one lacks, and can choose the wrong order."], "values": {"formation_energy_eV_per_atom": -0.045, "energy_above_hull_meV_per_atom": 134, "cohesive_energy_eV_per_atom": 3.89, "band_gap_eV": 0.0, "states_at_fermi_level_per_eV_per_atom": 0.55, "unenhanced_sommerfeld_coefficient_mJ_per_K2_per_mol_of_atoms": 1.31, "density_g_per_cm3": 7.78, "volume_Å3_per_atom": 21.75, "magnetic_order": "antiferromagnetic", "kind_of_order_is_decided_in_this_method": true, "net_moment_μB_per_formula_unit": 0.0, "dimensions_of_bonding": 3, "is_polar": false, "nearest_neighbours_Å": {"Co–Co": 2.26, "Co–Ag": 2.64, "La–Co": 2.67}, "neighbours": {"La": "4 Co (1 at 2.67, 1 at 2.97 and 2 at 3.23 Å), 6 Ag (2 at 3.23, 2 at 3.29 and 2 at 3.35 Å) and 4 La (2 at 3.96, 1 at 3.98 and 1 at 4.00 Å)", "Co": "2 Co at 2.26 Å (132° apart), 3 Ag (1 at 2.64 and 2 at 2.81 Å) and 4 La (1 at 2.67, 1 at 2.97 and 2 at 3.23 Å)", "Ag": "3 Co (1 at 2.64 and 2 at 2.81 Å), 2 Ag at 3.08 and 3.29 Å and 6 La (2 at 3.23, 2 at 3.29 and 2 at 3.35 Å)"}, "lowest_mixture_of_other_formulas": [{"formula": "LaAg", "space_group": "Pnma", "share_of_atoms": 0.667, "formation_energy_eV_per_atom": -0.268, "structure_is_by_analogy": true}, {"formula": "Co", "share_of_atoms": 0.333}], "energy_above_that_mixture_meV_per_atom": 134}, "structure": {"cell": {"a": 12.97, "b": 4.138, "c": 4.983, "beta": 102.61}, "sites": [["La", "4i", 0.1232, 0, 0.3218], ["Co", "4i", 0.2277, 0, 0.9155], ["Ag", "4i", 0.4216, 0, 0.219]], "relaxed_in": "r²SCAN", "before_relaxation": {"source": "a calculated one from the Alexandria database", "space_group": "C2/m", "cell": {"a": 12.76, "b": 4.269, "c": 4.872, "beta": 101.68}, "sites": [["La", "4i", 0.1267, 0, 0.3212], ["Co", "4i", 0.2194, 0, 0.9232], ["Ag", "4i", 0.4213, 0, 0.2113]]}}, "run_times": {"relaxation_and_ground_state": ["The learned potential PET-OMat, first guess at the structure, which DFT may not use (6 atoms): 8 s on 4 vCPUs (AMD EPYC).", "r²SCAN single point, 4 runs (6 atoms): from 7 s (100 k-points, spin-polarised) to 13 s (288 k-points, spin-polarised, light settings) on 4 vCPUs (AMD EPYC), summing to 39 s.", "r²SCAN single point, 12 runs (spin-polarised): from 17 s to 50 s (both of those: 12 atoms, 144 k-points, light settings) on 16 vCPUs (Intel Xeon), summing to 6.2 min.", "r²SCAN relaxation, 2 runs (spin-polarised): 39 s (6 atoms, 324 k-points, 9 steps) and 60 s (12 atoms, 144 k-points, 7 steps) on 16 vCPUs (Intel Xeon).", "r²SCAN single point (6 atoms, 280 k-points, spin-polarised, light settings): 66 s on 4 vCPUs (AMD EPYC).", "r²SCAN single point with band energies (12 atoms, 384 k-points, bands at 241 k-points, spin-polarised): 96 s on 16 vCPUs (Intel Xeon).", "Together these used 2.6 vCPU-hours."]}}